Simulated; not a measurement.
{"formula": "PrAl3(BO3)4", "space_group": "C2/c", "property": "elastic stiffness", "method": {"name": "r²SCAN, from the stresses under strains of about 1% with the atoms relaxed, at 0 K", "program": "our DFT code", "known_error": "In our tests of r²SCAN on semiconductors and insulators without moments, the bulk modulus was typically 6% from the measured one (167 crystals), and the shear modulus 4%, mostly too high (57)."}, "notes": ["The constants are the independent ones, in Voigt's notation, with x along a and y in the plane of a and b.", "The first three moduli are a polycrystal's, as Hill's means of Reuss's and Voigt's bounds, and they give the sound speeds and the Debye temperature. The hydrostatic bulk modulus is a single crystal's, in the limit of zero pressure. The minimum conductivity is Cahill's estimate of what vibrations alone would carry in the same solid fully disordered, at high temperature, and isn't the crystal's.", "An elastically stable crystal can still have unstable vibrations.", "With 4f held in the core, any softening from those electrons' order or their response to a strain is left out. In our tests on 19 such crystals of trivalent lanthanides, eight of them elements, the bulk modulus was typically 4% from the measured one.", "The remaining notes are on the crystal's structure and ground state.", "Pr is calculated as trivalent, with its 4f electrons held in the core, so their moment and levels are left out. Its PAW file is pslibrary's, regenerated with an added f projector that was set by agreement with VASP.", "Pr's filled 4f level can really lie above the anions' bands, and narrow the gap greatly.", "The gap in r²SCAN is usually too narrow, unless a real 4f level lies inside it."], "values": {"bulk_modulus_GPa": 197, "shear_modulus_GPa": 86.9, "young_modulus_GPa": 227, "poisson_ratio": 0.31, "elastically_stable": true, "elastic_constants_GPa": {"C11": 264, "C12": 179, "C13": 142, "C22": 401, "C23": 131, "C33": 289, "C44": 73.9, "C55": 104, "C66": 108, "C15": 28.4, "C25": 46.7, "C35": 37.3, "C46": 11.4}, "density_g_per_cm3": 4.1, "hydrostatic_bulk_modulus_GPa": 187, "bulk_modulus_bounds_GPa": [187, 206], "shear_modulus_bounds_GPa": [83.3, 90.6], "universal_anisotropy_index": 0.54, "bulk_over_shear_modulus": 2.26, "young_moduli_along_x_y_z_GPa": [156, 268, 205], "linear_compressibilities_along_x_y_z_per_TPa": [2.09, 1.06, 2.2], "longitudinal_sound_speed_km_per_s": 8.73, "transverse_sound_speed_km_per_s": 4.61, "mean_sound_speed_km_per_s": 5.15, "debye_temperature_K": 730, "minimum_lattice_thermal_conductivity_W_per_m_K": 2.3}, "structure": {"cell": {"a": 7.282, "b": 9.377, "c": 11.157, "beta": 103.49}, "sites": [["Pr", "4e", 0, 0.0379, 0.25], ["Al", "4e", 0, 0.5899, 0.25], ["Al", "8f", 0.0556, 0.251, 0.5286], ["B", "8f", 0.1925, 0.3159, 0.2222], ["B", "8f", 0.2478, 0.4709, 0.9938], ["O", "8f", 0.0614, 0.2454, 0.1365], ["O", "8f", 0.0941, 0.3982, 0.9252], ["O", "8f", 0.0964, 0.0999, 0.9402], ["O", "8f", 0.1604, 0.2622, 0.7055], ["O", "8f", 0.1861, 0.4584, 0.2432], ["O", "8f", 0.2489, 0.1189, 0.4958]], "relaxed_in": "r²SCAN", "starting_structure": "a calculated one from the Materials Project"}, "ground_state": {"method": "r²SCAN", "program": "our DFT code", "energy_above_hull_meV_per_atom": 0, "magnetic_order_without_4f_moments": "none"}, "run_times": {"this_property": ["Our DFT code, r²SCAN relaxation in a fixed cell for the elastic constants, 9 runs (40 atoms, 48 k-points): from 17 s (3 steps) to 36 s (7 steps) on 16 vCPUs (AMD EPYC), summing to 3.8 min."]}}